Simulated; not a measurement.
{"formula": "KFePaO5", "space_group": "C2/c", "property": "band gap", "method": {"name": "HSE06, without phonons or spin–orbit coupling", "program": "dft", "known_error": "In our tests on 44 magnetic insulators of 3d metals, HSE06 missed the measured gap, mostly an edge of absorption, by 0.7 eV on average, and was usually too wide."}, "notes": ["Whether the gap is direct is judged in the zone of the magnetic cell, which is twice as large as the crystal's primitive cell and folds its bands.", "Spin–orbit coupling, which is left out, may narrow this gap, as it does those of UO₃'s forms by 0.4 to 1.0 eV (Wei et al., 2025).", "Without it, HSE06's gaps for four of those are 0.3 to 1.3 eV wider than the measured ones.", "HSE06 can hold up moments and open a false gap in a compound that is really a metal, as many with one d electron or a mixed valence are.", "HSE06 with spin–orbit coupling isn't set up here for magnets.", "The remaining notes are on the crystal's structure and ground state.", "Few compounds of Pa have been made, so a missing competing phase is likelier than usual.", "The ground state's band edges weren't searched for again with spin–orbit coupling, so its gap with that may be too wide. The ground state's two gaps alone don't show whether spin–orbit coupling has inverted the bands.", "r²SCAN+U can choose the wrong magnetic order, or give one to a crystal that really has none."], "structure": {"cell": {"a": 7.854, "b": 9.955, "c": 7.913, "beta": 120.26}, "sites": [["K", "4e", 0, 0.3361, 0.25], ["Fe", "4e", 0, 0.6886, 0.25], ["Pa", "4a", 0, 0, 0], ["O", "4e", 0, 0.077, 0.25], ["O", "8f", 0.0953, 0.1989, 0.6383], ["O", "8f", 0.1976, 0.4296, 0.8737]], "relaxed_in": "r²SCAN+U (U = 2.5 eV on Fe)", "starting_structure": "a calculated one from the Alexandria database"}, "values": {"band_gap_eV": 1.66, "gap_type": "indirect", "least_direct_gap_eV": 1.73, "band_gap_with_spin_orbit_eV": null, "sizes_of_the_largest_moments_within_atomic_spheres_μB": {"Fe": 3.13}}, "ground_state": {"method": "r²SCAN+U", "program": "dft", "energy_above_hull_meV_per_atom": 148, "band_gap_eV": 0.5, "band_gap_with_spin_orbit_eV": 0.34, "magnetic_order": "antiferromagnetic"}, "run_times": {"this_property": ["HSE06 single point with band energies (32 atoms, 20 k-points, bands at 6 k-points, spin-polarised): 12 min on 32 vCPUs (Intel Xeon)."]}}